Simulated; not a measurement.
{"formula": "Bi2OS2", "space_group": "Ibam", "property": "phonon spectrum", "method": {"name": "harmonic phonons by finite displacements in r²SCAN+rVV10", "program": "Our DFT code for the forces and phonopy 4.13 for the dynamical matrices, with our own scripts for the force constants, their interpolation and the sums", "known_error": "In our tests of r²SCAN, 11 of 136 crystals with a measured structure had an imaginary mode, and in 7 crystals whose lowest mode was at 20i to 73i cm⁻¹, VASP's lay within 9 cm⁻¹ of it. Those tests had phonopy's usual interpolation, and not this one, which hasn't been tested against measurement. It's least sure for the softest sound waves, which it can make too stiff or too soft, above all in layers, chains or molecules."}, "notes": ["The force constants are from frozen waves at 5 distinct wavevectors, on a superlattice that is at least 11 Å across.", "The LO–TO splitting is from Born charges and ε∞ found by perturbation theory in our DFT code with r²SCAN.", "The optical frequencies at Γ are without the shift of the longitudinal modes.", "The zone's boundary is listed only where a wave doubles the cell.", "A negative frequency is an imaginary one.", "Wavevectors q are in the reciprocal axes of the conventional cell. After ≡ comes the shortest equivalent one.", "The vibrations are calculated without spin–orbit coupling, which can shift them with such heavy atoms.", "The remaining notes are on the crystal's structure and ground state.", "Without spin–orbit coupling, the gap in r²SCAN+rVV10 of a compound of Pb, Bi or Po can be far wider than the real one, as it is in PbTe and Bi₂Te₃.", "With spin–orbit coupling a gap in r²SCAN+rVV10 is usually too narrow, so it needn't be nearer the real one than the gap without."], "caution": "Some of these results are doubtful; see the notes after them.", "values": {"has_imaginary_modes": true, "most_imaginary_frequency_cm-1": -67, "most_imaginary_at": "Γ", "highest_frequency_cm-1": 481, "optical_frequencies_at_gamma_cm-1": [-67, 34, 55, 56, 56, 76, 88, 94, 117, 120, 120, 135, 138, 181, 195, 195, 203, 214, 217, 242, 272, 285, 318, 324, 378, 416, 451], "highest_longitudinal_frequency_at_gamma_cm-1": 480, "frequencies_at_zone_boundary_cm-1": {"q = (0, 0, 1) ≡ (0, 1, 0)": [-43, 18, 19, 29, 52, 55, 55, 64, 66, 69, 100, 113, 113, 116, 140, 166, 174, 174, 179, 198, 200, 204, 283, 284, 286, 319, 351, 376, 421, 455], "q = (1/2, 1/2, 0)": [-24, -18, -12, 53, 55, 68, 70, 76, 87, 91, 96, 97, 107, 124, 125, 155, 156, 178, 197, 208, 242, 242, 257, 273, 282, 321, 324, 380, 446, 461], "q = (0, 1/2, 1/2)": [27, 27, 48, 48, 57, 57, 91, 91, 104, 104, 127, 127, 151, 151, 159, 159, 181, 181, 219, 219, 240, 240, 251, 251, 305, 305, 399, 399, 415, 415], "q = (1/2, 0, 1/2)": [30, 30, 52, 52, 58, 58, 68, 68, 110, 110, 136, 136, 156, 156, 162, 162, 169, 169, 181, 181, 208, 208, 271, 271, 315, 315, 400, 400, 402, 402]}, "dispersion_cm-1": {"(ζ, 0, 0)": {"ζ = 0": [-67, 0, 0, 0, 34, 55, 56, 56, 88, 94, 102, 117, 120, 135, 138, 181, 195, 195, 203, 204, 214, 217, 272, 280, 285, 318, 324, 378, 450, 480], "ζ = 1/2*": [-32, -9, 12, 42, 59, 66, 70, 75, 84, 92, 94, 99, 117, 126, 129, 157, 157, 175, 196, 197, 215, 225, 279, 282, 290, 321, 324, 380, 446, 468], "ζ = 1": [-43, 18, 19, 29, 52, 55, 55, 64, 66, 69, 100, 113, 113, 116, 140, 166, 174, 174, 179, 198, 200, 204, 283, 284, 286, 319, 351, 376, 421, 455]}, "(0, ζ, 0)": {"ζ = 0": [-67, 0, 0, 0, 34, 55, 56, 56, 76, 88, 94, 117, 120, 120, 138, 178, 181, 195, 195, 203, 217, 242, 271, 272, 285, 318, 345, 378, 416, 450], "ζ = 1/2*": [-54, 13, 19, 28, 48, 55, 56, 58, 71, 79, 101, 112, 116, 116, 139, 174, 177, 195, 197, 205, 208, 234, 249, 281, 285, 319, 347, 377, 419, 452], "ζ = 1": [-43, 18, 19, 29, 52, 55, 55, 64, 66, 69, 100, 113, 113, 116, 140, 166, 174, 174, 179, 198, 200, 204, 283, 284, 286, 319, 351, 376, 421, 455]}, "(0, 0, ζ)": {"ζ = 0": [0, 0, 0, 34, 55, 56, 56, 76, 88, 94, 117, 120, 120, 135, 138, 181, 195, 195, 203, 213, 214, 217, 242, 272, 285, 324, 378, 381, 416, 450], "ζ = 1/2*": [24, 32, 45, 49, 52, 64, 83, 91, 98, 117, 122, 134, 148, 154, 158, 161, 178, 188, 206, 210, 218, 228, 263, 281, 303, 307, 399, 400, 406, 422], "ζ = 1": [-43, 18, 19, 29, 52, 55, 55, 64, 66, 69, 100, 113, 113, 116, 140, 166, 174, 174, 179, 198, 200, 204, 283, 284, 286, 319, 351, 376, 421, 455]}}, "density_of_states": {"bin_width_cm-1": 25, "percent_of_modes": [3, 10, 11, 7, 8, 9, 7, 9, 7, 3, 5, 4, 3, 2, 1, 4, 3, 3, 1, 0], "percent_imaginary": 0.9}, "mean_frequency_cm-1": null, "zero_point_energy_meV_per_atom": null, "vibrational_entropy_J_per_K_mol_atoms": null, "isochoric_heat_capacity_J_per_K_mol_atoms": null}, "structure": {"cell": {"a": 6.828, "b": 11.128, "c": 5.698}, "sites": [["Bi", "8j", 0.2225, 0.0954, 0], ["O", "4a", 0, 0, 0.25], ["S", "8j", 0.1516, 0.3691, 0]], "relaxed_in": "r²SCAN+rVV10", "starting_structure": "a calculated one from the Alexandria database"}, "ground_state": {"method": "r²SCAN+rVV10", "program": "our DFT code", "energy_above_hull_meV_per_atom": 78, "magnetic_order": "none"}, "notes_on_the_results": {"notes": ["For the interpolation, each force constant, apart from the dipoles' part, which is summed by Ewald's method, is shared among its pair's periodic images, with weights that fall as the seventh power of their distance, and the shares are then adjusted to meet Born and Huang's conditions of rotational invariance and zero stress. That leaves the modes at the superlattice's own wavevectors as they were calculated.", "There are imaginary modes at 3 of the 5 wavevectors that were calculated. The lowest calculated mode is 67i cm⁻¹ at Γ. It has 81% of its kinetic energy on S and 15% on Bi, and moves the atoms mostly along c. S moves furthest. So the crystal would distort at 0 K, unless zero-point motion prevents it. Heat can make such a structure stable, which harmonic phonons can't show.", "The sums over the modes don't count as values, since they need every mode to be real. With every imaginary mode, which is 0.9% of all, taken as a real one of the same size, the sums over the zone give a mean frequency of 179 cm⁻¹, a zero-point energy of 33.3 meV per atom, and at 298 K an entropy of 36.6 and a heat capacity of 23.0 J/(K·mol of atoms).", "The dispersion's lines are in the reciprocal axes of the conventional cell, and run from Γ up to the wave that doubles the primitive cell. A point with * is interpolated, which is least sure for the lowest branches, and can make a real mode imaginary, or an imaginary one real. At ζ = 0 the longitudinal modes have their shift for that direction.", "The remaining notes are on the crystal's structure and ground state.", "The crystal lies 78 meV per atom above another structure of this formula, one from the Materials Project in space group P4/nmm."]}, "run_times": {"this_property": ["Our DFT code, r²SCAN+rVV10 single point (10 atoms, 128 k-points): 10 s on 4 vCPUs (AMD EPYC).", "Our DFT code, r²SCAN+rVV10 single point, 41 runs: from 7 s (10 atoms, 128 k-points) to 20 s (20 atoms, 64 k-points) on 16 vCPUs (AMD EPYC), summing to 10 min.", "Our DFT code, r²SCAN DFPT permittivity and Born charges with their ground state (10 atoms, 72 k-points, 6×6×6 k-mesh for the density and further k-points of its own for the field's response): 49 s on 16 vCPUs (AMD EPYC).", "phonopy, phonon spectrum and thermal properties from given force constants (10 atoms): 3 s on 4 vCPUs (AMD EPYC).", "phonopy, phonon spectrum and thermal properties from given force constants (10 atoms): 35 s on 1 vCPU (Intel Xeon).", "phonopy, phonon density of states from given force constants (10 atoms): 14 s on 1 vCPU (Intel Xeon).", "phonopy, phonon dispersion from given force constants (10 atoms): 1 s on 1 vCPU (Intel Xeon).", "Together these used 2.9 vCPU-hours."]}}